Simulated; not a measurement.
{"formula": "Li4OsH6", "space_group": "R-3c", "property": "large polarons", "method": {"name": "r²SCAN, by Fröhlich's model and Feynman's solution of it, from the band masses, the Born charges and the vibrations at Γ", "program": "dft", "known_error": "In our tests on six simple semiconductors and halides, the electrons' coupling lay within 20% of the value that follows from measurements in five (listed by Devreese, arXiv:cond-mat/0004497) and was half of it in CuCl (whose measured phonon we took from memory), and holes, edges of d or f bands and compounds of Pb, Bi or Po weren't tested."}, "notes": ["Spin–orbit coupling is left out. Where an edge is made of the levels of Os, other than s levels, it can change that carrier's mass severalfold, and the other values change with the mass.", "Masses are in electron masses, at the polar phonons' energy from each band edge, and α is the Fröhlich coupling. The model leaves out short-range forces, which can trap a carrier whatever its α.", "The remaining notes are on the crystal's structure and ground state.", "The gap in r²SCAN is typically 20 to 30% too narrow, by our tests.", "With spin–orbit coupling a gap in r²SCAN is usually too narrow, so it needn't be nearer the real one than the gap without."], "values": {"electron_frohlich_coupling": 2.55, "electron_polaron_binding_meV": 151, "electron_polaron_mass_m_e": 1.5, "hole_frohlich_coupling": 6.42, "hole_polaron_binding_meV": null, "hole_polaron_mass_m_e": null, "mean_longitudinal_polar_phonon_meV": 57}, "structure": {"cell": {"a": 8.201, "c": 10.082}, "sites": [["Li", "6a", 0, 0, 0.25], ["Li", "18e", 0.4022, 0, 0.25], ["Os", "6b", 0, 0, 0], ["H", "36f", 0.0461, 0.1892, 0.4015]], "relaxed_in": "r²SCAN", "starting_structure": "a calculated one from the Materials Project"}, "ground_state": {"method": "r²SCAN", "program": "dft", "energy_above_hull_meV_per_atom": 0, "magnetic_order": "none"}, "notes_on_the_results": {"notes": ["ε∞ is 3.93 and ε₀ is 11.2, and 1/ε∞ − 1/ε₀, as a mean over directions, is 0.165. The longitudinal polar modes that screen most lie between 35 and 211 meV. One mean stands for them only roughly.", "Electrons, at Γ: the conductivity mass is 0.84, and α uses ⟨√m⟩² = 0.89, over 2 bands. Summed over the polar modes, α is 2.55, and with a mean phonon of 57 meV the length √(ħ/2mω) is 8.6 Å. The polaron is bound by 151 meV, and its mass is 1.5. The bands' mixing, which is left out, would make the polaron heavier. By direction and band, the masses run from about 0.37 to 3.3 or more, so one mass stands for them only roughly.", "Holes, at Γ: the conductivity mass is 5.6, and α uses ⟨√m⟩² = 5.6, over 2 bands. Summed over the polar modes, α is 6.42, and with a mean phonon of 57 meV the length √(ħ/2mω) is 3.4 Å. The polaron is bound by 414 meV, and its mass is 53. The bands' mixing, which is left out, would make the polaron heavier. The polaron's binding and mass count as no value, since so strongly coupled a carrier may well trap itself and hop, which a large polaron's model doesn't describe."]}, "run_times": {"this_property": ["r²SCAN DFPT Γ-point phonons, permittivity and Born charges with their ground state (22 atoms, 54 k-points, further k-points of its own for the field's response): 20 s on 16 vCPUs (AMD EPYC).", "r²SCAN single point with band energies (22 atoms, 54 k-points, bands at 56 k-points): 6 s on 16 vCPUs (AMD EPYC).", "Together these used 6.9 vCPU-minutes."]}}